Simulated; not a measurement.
{"formula": "Sm3FeO6", "space_group": "Cmc2_1", "property": "band gap and magnetic moments under pressure", "method": {"name": "r²SCAN+U (U = 2.5 eV on Fe), from cells of slightly less and more volume with the shape and atoms relaxed, at 0 K", "program": "our DFT code", "known_error": "In our tests of r²SCAN on nine mostly stiff crystals without moments, the gap's dE/d ln V was on average 1.0 eV from the measured one and its dE/dP 7 meV per GPa, though a soft crystal's error per GPa can be many times that, and those tests say nothing of a magnet's slopes; none of those tests used our PAW files with 4f in the core."}, "notes": ["With 4f held in the core, the band edges are those of the other electrons, and the real crystal may have a 4f level between them.", "The remaining notes are on the crystal's structure and ground state.", "Sm is calculated as trivalent, with its 4f electrons held in the core, so their moment and levels are left out. Its PAW file is pslibrary's, regenerated with an added f projector that was set by agreement with VASP.", "Sm's empty 4f level may really lie below the conduction band, and narrow the gap.", "In our tests on oxides, the gap in r²SCAN with a U missed measured ones by 0.5 eV on average, and was about as often too wide as too narrow.", "r²SCAN+U can choose the wrong magnetic order, or give one to a crystal that really has none."], "caution": "Some of these results are doubtful; see the notes after them.", "values": {"gap_slope_with_pressure_meV_per_GPa": -5.6, "gap_slope_with_log_volume_eV": 0.8, "least_direct_gap_slope_with_log_volume_eV": 0.62, "log_moment_slope_with_log_volume": 0.01, "hydrostatic_bulk_modulus_GPa": 142}, "structure": {"cell": {"a": 9.068, "b": 11.37, "c": 5.557}, "sites": [["Sm", "4a", 0, 0.1033, 0], ["Sm", "8b", 0.1926, 0.3943, 0.0454], ["Fe", "4a", 0, 0.308, 0.5762], ["O", "4a", 0, 0.2837, 0.2403], ["O", "4a", 0, 0.46, 0.7211], ["O", "8b", 0.156, 0.2382, 0.7513], ["O", "8b", 0.1601, 0.0143, 0.2735]], "relaxed_in": "r²SCAN+U (U = 2.5 eV on Fe)", "starting_structure": "a calculated one from the Materials Project"}, "ground_state": {"method": "r²SCAN+U", "program": "our DFT code", "energy_above_hull_meV_per_atom": 9, "band_gap_eV": 3.2, "magnetic_order_without_4f_moments": "ferromagnetic"}, "notes_on_the_results": {"notes": ["With 2% less and more volume (steps of 0.02 in ln V), and the shape and atoms relaxed, in the same magnetic order, the pressure changes by +2.98 and −2.71 GPa, which is a bulk modulus of 142 GPa. Each 1% of volume changes a by 0.36%, b by 0.38% and c by 0.26%.", "The r²SCAN+U gap changes by −18 meV when squeezed and by +14 meV when stretched, so dE/d ln V is 0.80 eV and dE/dP is −5.6 meV per GPa.", "The least direct gap changes by −13 meV when squeezed and by +11 meV when stretched, so its dE/d ln V is 0.62 eV and its dE/dP is −4.3 meV per GPa.", "The integral of the spin density's size, which is 0.51 μB per atom, changes by −0.03% when squeezed and by +0.03% when stretched, so d ln m/d ln V is 0.01. The net moment doesn't change.", "A slope of under 1 eV in the volume is within the method's error, so even its sign is unsure."]}, "run_times": {"this_property": ["Our DFT code, r²SCAN+U relaxation in a fixed cell, 6 runs (20 atoms, 128 k-points, spin-polarised): from 36 s (2 steps) to 63 s (4 steps) on 16 vCPUs (AMD EPYC), summing to 5.1 min.", "Our DFT code, r²SCAN+U single point with band energies, 3 runs (20 atoms, 128 k-points, bands at 42 k-points, spin-polarised): 38 to 53 s each on 16 vCPUs (AMD EPYC), summing to 2.2 min.", "Together these used 1.9 vCPU-hours."]}}